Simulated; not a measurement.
{"formula": "C17H17BrO4", "space_group": "P-1", "property": "orbital make-up of the electronic states", "method": {"name": "r²SCAN+rVV10, with Löwdin's projections of the states", "program": "our DFT code", "known_error": "In our tests on 61 crystals, our DFT code and VASP agreed within 0.05 eV on a centre and 1 point on a share nine times in ten, but another choice of orbitals often changes a share by 10 to 60% of itself, and typically moves a centre by 0.1 eV, or by 0.3 for an early metal's d and 0.7 for a metal's p."}, "notes": ["Our DFT code projects the states on free atoms' orbitals, made orthogonal by Löwdin's method, and our own script averages over energy, so counts and shares are approximate.", "A shell's centre is the mean energy of the middle 80% of its filled states, over all its element's atoms, and its marks are the means around their 10% and 90% points. Its count includes its share of the bonds, so a formally empty shell has one too.", "What a shell has below the lowest energy that is counted, as in the 2s bands of N, O and F, is left out, so its count can be short.", "Energies are from the valence-band top, and states are counted down to −12 eV. A shell may have gaps between its marks, so its centre is a mean and needn't be a level. Weight in a distant band can pull a mark far out, and the centre too.", "The shares of the highest filled and the lowest empty state are means over any states that are degenerate with them. Those within 0.3 eV can differ, since a flatter band nearby can outweigh that state.", "The rest of the states lies in shells that aren't named, such as most elements' outer s, or in no orbital, as between the atoms.", "These states are calculated without spin–orbit coupling, which would split Br 4p.", "The remaining notes are on the crystal's structure and ground state.", "In a crystal of molecules, the gap in r²SCAN+rVV10 was typically 35 to 45% narrower than by G₀W₀ in our tests."], "structure": {"cell": {"a": 6.042, "b": 9.209, "c": 14.539, "alpha": 78.69, "beta": 78.49, "gamma": 82.18}, "sites": [["C", "2i", 0.0358, 0.017, 0.3599], ["C", "2i", 0.0725, 0.4414, 0.1685], ["C", "2i", 0.0647, 0.769, 0.4523], ["C", "2i", 0.0685, 0.9834, 0.2586], ["C", "2i", 0.0814, 0.5082, 0.2451], ["C", "2i", 0.1036, 0.4118, 0.6], ["C", "2i", 0.105, 0.4865, 0.6809], ["C", "2i", 0.116, 0.0968, 0.8636], ["C", "2i", 0.1268, 0.6168, 0.8334], ["C", "2i", 0.1521, 0.0451, 0.7672], ["C", "2i", 0.2609, 0.0447, 0.3807], ["C", "2i", 0.3052, 0.784, 0.454], ["C", "2i", 0.3002, 0.5509, 0.6827], ["C", "2i", 0.3123, 0.6162, 0.7596], ["C", "2i", 0.3371, 0.0965, 0.8949], ["C", "2i", 0.3923, 0.9147, 0.4259], ["C", "2i", 0.4253, 0.2167, 0.9035], ["H", "2i", 0.0213, 0.2869, 0.4791], ["H", "2i", 0.008, 0.0222, 0.9166], ["H", "2i", 0.0256, 0.2087, 0.8581], ["H", "2i", 0.0843, 0.8837, 0.6337], ["H", "2i", 0.1381, 0.0796, 0.2097], ["H", "2i", 0.1962, 0.8882, 0.2509], ["H", "2i", 0.2157, 0.4365, 0.1107], ["H", "2i", 0.2332, 0.5567, 0.2475], ["H", "2i", 0.2342, 0.1302, 0.7127], ["H", "2i", 0.2707, 0.9438, 0.7677], ["H", "2i", 0.3355, 0.3271, 0.8904], ["H", "2i", 0.405, 0.6836, 0.481], ["H", "2i", 0.4444, 0.5472, 0.625], ["H", "2i", 0.4333, -0.0121, 0.9087], ["H", "2i", 0.4102, 0.7918, 0.0756], ["H", "2i", 0.4633, 0.6659, 0.7612], ["H", "2i", 0.4357, 0.0736, 0.5677], ["O", "2i", 0.0675, 0.6755, 0.3821], ["O", "2i", 0.0677, 0.0976, 0.5687], ["O", "2i", 0.2413, 0.4252, 0.5264], ["O", "2i", 0.3331, 0.1663, 0.3534], ["Br", "2i", 0.1499, 0.6947, 0.9421]], "relaxed_in": "r²SCAN+rVV10", "starting_structure": "a measured one from the Crystallography Open Database"}, "values": {"filled_shells": {"C 2p": {"electrons_per_atom": 2.7, "centre_eV": -4.77, "lower_mark_eV": -9.3, "upper_mark_eV": -1.2}, "H 1s": {"electrons_per_atom": 0.7, "centre_eV": -5.21, "lower_mark_eV": -9.5, "upper_mark_eV": -2.3}, "O 2p": {"electrons_per_atom": 4.4, "centre_eV": -3.81, "lower_mark_eV": -8.0, "upper_mark_eV": -0.8}, "Br 4p": {"electrons_per_atom": 5.0, "centre_eV": -2.37, "lower_mark_eV": -5.6, "upper_mark_eV": -0.8}}, "shares_within_0.3_eV_of_the_valence_band_top_percent": {"O 2p": 65, "C 2p": 28, "H 1s": 3, "the rest": 4}, "shares_within_0.3_eV_of_the_conduction_band_bottom_percent": {"C 2p": 73, "O 2p": 20, "H 1s": 2, "Br 4p": 1, "the rest": 4}, "shares_of_the_highest_filled_state_percent": {"O 2p": 63, "C 2p": 30, "H 1s": 3, "the rest": 4}, "shares_of_the_lowest_empty_state_percent": {"C 2p": 75, "O 2p": 19, "H 1s": 1, "Br 4p": 1, "the rest": 4}}, "ground_state": {"method": "r²SCAN+rVV10", "program": "our DFT code", "energy_above_hull_meV_per_atom": 238, "magnetic_order": "none"}, "run_times": {"this_property": ["Our DFT code, r²SCAN+rVV10 single point with density of states (78 atoms, 45 k-points, 280-point k-mesh for the density of states): 6.2 min on 16 vCPUs (Intel Xeon)."]}}